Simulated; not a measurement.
{"formula": "Zr6ON", "space_group": "R32", "property": "plasma frequency and Fermi velocity", "method": {"name": "r²SCAN", "program": "The DFT code and BoltzTraP2 26.3.1", "known_error": "In our tests on 28 metals, its plasma frequencies missed the measured ones by 13% in the median and were mostly too high, most of all in the magnets Fe and FeSn, at 1.7 and 2.6 times the measured."}, "notes": ["BoltzTraP2 interpolated the bands from 213 irreducible k-points. The sums over the Fermi surface are at 300 K, without spin–orbit coupling. The plasma frequency is Drude's, unscreened. All electrons are taken to have one mean free path λ, which isn't calculated. Correlations that make electrons heavier are left out."], "values": {"plasma_frequency_eV": 1.88, "rms_fermi_velocity_1e5_m_per_s": 1.81, "resistivity_times_mean_free_path_1e-16_ohm_m2": 27.0, "lowest_plasma_frequency_eV": 1.75, "highest_plasma_frequency_eV": 1.94, "resistivity_times_mean_free_path_along_best_axis_1e-16_ohm_m2": 25.1, "resistivity_times_mean_free_path_along_worst_axis_1e-16_ohm_m2": 31.9}, "structure": {"cell": {"a": 5.656, "c": 31.4}, "sites": [["Zr", "9d", 0.3411, 0, 0], ["Zr", "9e", 0.3487, 0, 0.5], ["Zr", "18f", 0.0031, 0.6561, 0.9164], ["O", "6c", 0, 0, 0.3746], ["N", "6c", 0, 0, 0.2087]], "relaxed_in": "r²SCAN", "starting_structure": "a calculated one, made by putting other elements into a structure from the Materials Project or the Crystallography Open Database and relaxing it with the learned potential PET-OMat"}, "ground_state": {"method": "r²SCAN", "program": "dft", "energy_above_hull_meV_per_atom": 6, "magnetic_order": "none"}, "notes_on_the_results": {"notes": ["The plasma frequency is 1.94 eV in the ab plane and 1.75 along c, with a root mean square of 1.88.", "The resistivity times λ is 25.1 × 10⁻¹⁶ Ω m² in the ab plane and 31.9 along c, with a harmonic mean of 27.0.", "The remaining notes are on the crystal's structure and ground state.", "The crystal lies 6 meV per atom above another structure of this formula, one from Alexandria in space group P-31c."]}, "run_times": {"this_property": ["r²SCAN single point with band energies, 5 runs (16 atoms, 196 k-points): from 14 s (bands at 35 k-points) to 57 s (bands at 320 k-points) on 16 vCPUs, summing to 3.2 min.", "BoltzTraP2, band interpolation and Boltzmann transport, 3 runs (16 atoms): from 3 s (8 bands, 35 irreducible k-points) to 6 s (9 bands, 213 irreducible k-points) on 4 vCPUs (Intel Xeon), summing to 12 s.", "Together these used 53 vCPU-minutes."]}}